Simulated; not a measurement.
{"formula": "Ba2CaPd4Bi3", "space_group": "P-4m2", "property": "orbital make-up of the electronic states", "method": {"name": "r²SCAN+rVV10, with Löwdin's projections of the states", "program": "our DFT code", "known_error": "In our tests on 61 crystals, our DFT code and VASP agreed within 0.05 eV on a centre and 1 point on a share nine times in ten, but another choice of orbitals often changes a share by 10 to 60% of itself, and typically moves a centre by 0.1 eV, or by 0.3 for an early metal's d and 0.7 for a metal's p."}, "notes": ["Our DFT code projects the states on free atoms' orbitals, made orthogonal by Löwdin's method, and our own script averages over energy, so counts and shares are approximate.", "A shell's centre is the mean energy of the middle 80% of its filled states, over all its element's atoms, and its marks are the means around their 10% and 90% points. Its count includes its share of the bonds, so a formally empty shell has one too.", "Energies are from the Fermi level, and states are counted down to −12 eV, or −17 for Ba 5p, Bi 6s and Bi 6p. A shell may have gaps between its marks, so its centre is a mean and needn't be a level. Weight in a distant band can pull a mark far out, and the centre too.", "Densities of states are of both spins, and are converged to about 5%, except beside narrow peaks and in dips. Those at the Fermi level are averaged over about 0.1 eV, so beside a steep edge they take in its tail.", "The rest of the states lies in shells that aren't named, such as most elements' outer s, or in no orbital, as between the atoms. Most metals' empty p shells aren't projected on, so their neighbours' counts and shares take in part of that weight.", "The empty d shells of Ba and Ca are projected on for the shares, and not for the counts.", "The d shells of Ba and Ca are wide enough to take in part of the neighbours' states, so their weight at the Fermi level can be too high.", "These states are calculated without spin–orbit coupling, which would split Ba 5p and Bi 6p."], "structure": {"cell": {"a": 4.81, "c": 11.302}, "sites": [["Ba", "2g", 0, 0.5, 0.2695], ["Ca", "1a", 0, 0, 0], ["Pd", "1c", 0.5, 0.5, 0.5], ["Pd", "1d", 0, 0, 0.5], ["Pd", "2g", 0, 0.5, 0.8639], ["Bi", "1b", 0.5, 0.5, 0], ["Bi", "2g", 0, 0.5, 0.6221]], "relaxed_in": "r²SCAN+rVV10", "starting_structure": "a calculated one from the Alexandria database"}, "values": {"filled_shells": {"Ba 5p": {"electrons_per_atom": 6.0, "centre_eV": -13.77, "lower_mark_eV": -13.9, "upper_mark_eV": -13.2}, "Pd 4d": {"electrons_per_atom": 9.5, "centre_eV": -2.9, "lower_mark_eV": -4.0, "upper_mark_eV": -1.7}, "Bi 6s": {"electrons_per_atom": 1.8, "centre_eV": -11.15, "lower_mark_eV": -11.6, "upper_mark_eV": -7.1}, "Bi 6p": {"electrons_per_atom": 3.9, "centre_eV": -2.78, "lower_mark_eV": -4.6, "upper_mark_eV": -0.5}}, "states_at_the_fermi_level_per_eV_per_atom": 0.48, "mean_states_per_eV_per_atom_in_ranges_from_the_fermi_level": {"−1.5 to 0 eV": 0.57, "−0.3 to 0 eV": 0.49, "0 to 0.3 eV": 0.4, "0 to 1.5 eV": 0.39}, "shares_at_the_fermi_level_percent": {"Bi 6p": 36, "Pd 4d": 25, "Ba 5d": 21, "Ca 3d": 4, "Bi 6s": 2, "the rest": 12}, "states_at_the_fermi_level_per_eV_per_atom_of_its_element": {"Ba 5d": 0.5, "Ca 3d": 0.21, "Pd 4d": 0.3, "Bi 6s": 0.038, "Bi 6p": 0.57}}, "ground_state": {"method": "r²SCAN+rVV10", "program": "our DFT code", "energy_above_hull_meV_per_atom": 31, "magnetic_order": "none"}, "notes_on_the_results": {"notes": ["Within 1.5 eV of the Fermi level the density of states, per eV and atom and averaged over about 0.1 eV, is highest (0.75) at −0.75 eV. Within 1.5 eV of the Fermi level it is lowest (0.27) at +0.90 eV."]}, "run_times": {"this_property": ["Our DFT code, r²SCAN+rVV10 single point with density of states, 2 runs (10 atoms, 256 k-points, 1,176-point k-mesh for the density of states): 47 to 55 s each on 16 vCPUs (AMD EPYC).", "Of these, the runs added for the analysis of the shells (methods run: r²SCAN+rVV10) used 15 vCPU-minutes.", "Of these, the runs added for the analysis of the Fermi level (methods run: r²SCAN+rVV10) used 13 vCPU-minutes.", "A calculation may also rest on runs that weren't added for it."]}}